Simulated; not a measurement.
{"title": "Selective deposition: binding and first reactions of SiMe₃(NMe₂) [(dimethylamino)trimethylsilane] on θ-TaN(0001), with a full layer of NH in the places of the next N", "notation": "A star marks what is bound to the surface. Me is methyl and NMe₂ is dimethylamido.", "series": [{"series": "Selective deposition: SiMe₃(NMe₂) [(dimethylamino)trimethylsilane] on each surface", "what_changes": "the surface"}, {"series": "Selective deposition: each inhibitor on θ-TaN(0001), with a full layer of NH in the places of the next N", "what_changes": "the inhibitor"}], "method": {"slab": "The slab was cut from the bulk crystal, with 7 atomic layers, and Ta outermost on both sides. The lowest 3 are held at the bulk's places. For this record DFT relaxed all but the 36 held atoms of the slab's 108 (Ta₄₈N₄₈H₁₂), in a periodic cell of 10.15 by 10.15 Å at 120° (0.89 nm²) that is 32.5 Å high.", "dft": "Plane-wave PAW DFT, with a cutoff of 510 eV (around which the plane waves fade out), a 3×3 mesh of k-points shifted from Γ by 0.5 and 0.5 of a step, Gaussian smearing of 0.2 eV and a dipole correction. Each gas is one molecule in a box, at the same cutoff. Structures were converged on r²SCAN+rVV10's own forces, to 0.03 eV/Å unless a doubt says otherwise, by our optimiser, in which a learned potential only chooses the next point. Each energy is then a single point with a search for lower electronic states, magnetic ones included. The values in optB88-vdW, rev-vdW-DF2 and RPBE are such single points on r²SCAN+rVV10's structures, and not those methods' own minima or saddles. RPBE has no dispersion term, so can put a state that dispersion binds, as it does a large adsorbed molecule, far too high.", "search_for_poses": "Poses of the whole molecule were proposed by the learned potential PET-MAD-S 1.6.0 and another learned potential, from 240 starts and by brief heating. DFT relaxed 6 of the lowest. The bound state is the lowest that stayed whole, of those and of the reactions' own starts, and a lower one may exist.", "search_for_reactions": "The sorts of reaction were chosen by rule, from the molecule's groups and the face's sites. Each was searched with the potential PET-MAD (PET-MAD-S 1.6, learned from r²SCAN without spin), with D3(BJ) added, from many docked starts at a few sites of each kind and from the lowest poses, by climbing from half-made bonds and by driving them. DFT followed the likeliest paths of the likeliest sorts, going by their tops and by how firmly their products are held. A product is its own path's, and a lower one may lie at another site. A saddle has a negative curvature in DFT, and was followed down on both sides. No barrier was searched for between the gas, the bound state and a path's own start. A lower path, or another reaction altogether, may exist.", "warnings": "The optimiser's points go through the program's interface for dynamics, which can warn of a trajectory's energy whenever the search jumps to an unrelated structure. A real change of electronic state at a given structure shows against its single point, and is then listed as a doubt.", "states": "All of these are r²SCAN+rVV10's, unless a key names another method. An atom's number is its place in the cell, and a bonded neighbour is any atom within about 1.3 times the sum of the covalent radii, which at a saddle can be a mere contact. Energies count from the surface before the step, with any arriving gas far away. An imaginary wavenumber is from DFT's curvature along a direction that the optimiser's model gave, so its size is a lower limit. Atoms' moments are Hirshfeld's. Where a molecule has no bound empty level, its LUMO is a state of its box. The dipole is the whole cell's, and is positive where its positive end is on top. Lists of vibrations hold the other atoms still, and so can give a smaller imaginary one. Positions are those of the molecule and the atoms that hold it, with the vacuum along +z."}, "known_errors": ["This method's transition states missed our check against measurements: r²SCAN+rVV10 put 18 of 19, mostly of small molecules on silicon and metals, lower against the gas than experiments do, and was off by 0.38 eV on average (76% of their mean size, or 3.7 decades in a rate at 250 °C), and rev-vdW-DF2 by 0.30 eV (59%). A second check judged r²SCAN+rVV10's mean errors by pass marks that we fixed beforehand. Its measurements are mostly of small molecules, and its desorptions mostly of weakly bound ones, near 200 K. The 55 free-energy barriers to desorption from metals were 22% off, mostly too high, which passes, but is no better than guessing one value for all (rev-vdW-DF2 was 30% off, mostly too low, and misses). Without Au and Ag r²SCAN+rVV10's error is 32%, which would miss. The 31 on bare oxides and graphite were 18% off, which passes (rev-vdW-DF2 was 29% off, and misses). The 20 prefactors of desorption were 1.5 decades off, mostly too high, which only just passes, but is no better than guessing one value for all. The 16 free-energy barriers to a first reaction on metals were 26% off, mostly too low, which misses (rev-vdW-DF2 was 26% off, mostly too low, and misses). The 14 free-energy barriers to a layer's decomposition on metals were 51% off, mostly too high, which misses, and is no better than guessing one value for all (rev-vdW-DF2 was 50% off, and misses). The worst was four times too high, in a perfect layer that left its fragments no free site, and 3 more layers gave no value. The 10 chances that a precursor reacts at a collision were 4.2 decades off, too high in 8, which misses, and is no better than guessing one value for all (rev-vdW-DF2 was 4.0 decades off, too high in 8, and misses). About half of those references are our estimates from the dose that saturates a face, whereas the calculation is for its best site. The 12 chances that H₂ or CH₄ reacts at a collision with a metal were 1.6 decades off, too high in 12, which passes (rev-vdW-DF2 was 1.0 decades off, too high in 10, and passes). The 43 full layers' densities were 27% off, which misses. On metals the outcome was right for 42 of 43 molecules that react on heating, and 18 of 27 that leave whole, which misses. Another 5 of its slowest cases hadn't ended. No rate was checked for a precursor of Mo, Ru or Hf, on a native oxide, or for any precursor on a layer.", "In r²SCAN+rVV10, 39 bound states moved by 0.02 eV on average (1% of the binding), and by 0.2 eV at most. The tops of 34 fastest reactions moved by 0.11 eV (11% of the barrier): four were lower by 0.1 to 0.5 eV, and three were higher, the worst by 0.8 and 1.2 eV. Once a slower reaction's top fell by 0.5 eV, which made it the fastest. Both searches share their potentials and their rules for sites, so they can miss the same path.", "Outside the rates, energies are electronic ones, extrapolated to no smearing, with no zero-point, thermal or entropy terms and no spin–orbit coupling. They hold for this slab and coverage, and the slab's size wasn't varied for this case.", "The face is one ideal slab, without steps, defects or impurities other than any that its description names, and it carries one such molecule in each cell.", "These are calculated steps on ideal slabs, and no forecast of whether or where a film grows, even where the methods agree. A rule that we built on such steps called 22 of 50 published cases of selective deposition rightly (44%), where always saying “no selectivity” gets 25."], "doubts": ["Some of these results are doubtful; see the notes after them."], "binding": {"value": {"quantity": "adsorption energy, which is negative where it binds. With its sign turned it's the barrier to desorption, if none lies in the way of adsorption", "eV": {"r²SCAN+rVV10": -0.67, "optB88-vdW": -0.77, "rev-vdW-DF2": -0.58, "RPBE": 0.4}, "agreement": "The slab's 3 methods with dispersion agree on the sign, and span 0.19 eV, or 28% of r²SCAN+rVV10's value. RPBE, without dispersion, has the opposite sign to r²SCAN+rVV10."}, "relaxed_poses_above_the_lowest_in_r²SCAN+rVV10_eV": "0.00, 0.00, 0.00, 0.01, 0.01, 0.02. These are the relaxations' own energies, before any search for a lower magnetic state.", "held_by": "1 hydrogen bond between its N and the face's H", "shortest_distances_Å": {"its N to the face's H": 2.22}, "states": {"the surface alone": {"bonded_neighbours_Å": {"H86": "N85 1.01", "H106": "N105 1.01"}, "bader_charges_e": {"H86": 0.35, "H106": 0.35}, "moments_muB": {"cell": 0.34, "H86": 0.0, "H106": 0.0}, "work_function_eV": 2.92, "cell's_moment_by_method_muB": {"r²SCAN+rVV10": 0.3, "rev-vdW-DF2": 0.0, "optB88-vdW": 0.0, "RPBE": 0.0}, "dipole_e_Å": 1.13}, "the free molecule": {"bonded_neighbours_Å": {"Si109": "N123 1.73, C110 1.87, C114 1.87, C118 1.88", "H121": "C118 1.09", "N123": "C122 1.45, C124 1.45, Si109 1.73"}, "bader_charges_e": {"Si109": 3.02, "H121": -0.01, "N123": -1.51}, "homo_lumo_gap_eV": {"r²SCAN+rVV10": 4.76}}, "the bound molecule": {"bonded_neighbours_Å": {"H86": "N85 1.02", "H106": "N105 1.01", "Si109": "N123 1.74, C118 1.87, C110 1.87, C114 1.88", "H121": "C118 1.09", "N123": "C124 1.45, C122 1.45, Si109 1.74"}, "bader_charges_e": {"H86": 0.4, "H106": 0.36, "Si109": 3.01, "H121": 0.03, "N123": -1.5, "sum over the atoms from the gas": 0.0}, "moments_muB": {"cell": 0.28, "H86": 0.0, "H106": 0.0, "Si109": 0.0, "H121": 0.0, "N123": 0.0}, "work_function_eV": 2.79, "dipole_e_Å": 1.2}}, "vibrations": {"method": "r²SCAN+rVV10, harmonic, with imaginary wavenumbers written as negative", "moving_atoms": "C5H15NSi", "zero_point_energy_less_the_reactants_eV": 0.02, "wavenumbers_per_cm": [3096, 3094, 3091, 3090, 3086, 3085, 3080, 3078, 3010, 3008, 3006, 3001, 2995, 2921, 2917, 1508, 1490, 1481, 1471, 1470, 1459, 1455, 1451, 1451, 1445, 1440, 1428, 1291, 1274, 1267, 1264, 1178, 1163, 1116, 1083, 989, 863, 853, 848, 769, 747, 687, 680, 676, 669, 587, 387, 331, 330, 250, 249, 243, 211, 209, 199, 193, 185, 148, 136, 79, 74, 71, 59, 46, 24, 21]}, "positions_Å": "N85 -1.70 5.86 15.87; H86 -1.79 5.91 16.88; N105 -4.23 7.32 15.87; H106 -4.22 7.32 16.87; Si109 -3.37 6.79 19.80; C110 -4.92 5.90 19.23; H111 -4.99 4.89 19.64; H112 -5.80 6.45 19.58; H113 -4.98 5.84 18.14; C114 -3.30 6.73 21.68; H115 -4.17 7.22 22.12; H116 -2.41 7.23 22.06; H117 -3.29 5.70 22.04; C118 -3.40 8.58 19.26; H119 -2.59 9.16 19.71; H120 -4.34 9.04 19.58; H121 -3.32 8.68 18.18; C122 -0.68 6.65 19.19; N123 -1.98 6.01 19.09; C124 -1.86 4.57 19.20; H125 -0.77 7.72 19.01; H126 -0.01 6.24 18.43; H127 -0.21 6.51 20.18; H128 -2.82 4.08 19.03; H129 -1.48 4.24 20.18; H130 -1.16 4.20 18.44"}, "notes_on_the_binding": ["In optB88-vdW the atoms' moments differ much from r²SCAN+rVV10's in the surface alone and the bound molecule.", "In rev-vdW-DF2 the atoms' moments differ much from r²SCAN+rVV10's in the surface alone and the bound molecule.", "In RPBE the atoms' moments differ much from r²SCAN+rVV10's in the surface alone and the bound molecule."], "reactions": [{"sort": "exchange of its NMe₂ with the face's N–H", "equation": "N–H* + SiMe₃(NMe₂) → N–SiMe₃* + HNMe₂", "reacting_bonds": {"where_the_path's_search_began": "at an NH bonded to three Ta, with that group's own hydrogen", "bonds_to_form": ["H92–N123", "Si109–N91"], "bonds_to_break": ["N91–H92"], "bonds_free_to_break_or_stay": ["Si109–N123"]}, "outcome": "One saddle was found on the path.", "doubts": ["Some of these results are doubtful; see the notes after them."], "values": [{"quantity": "barrier, from the bound molecule to the highest saddle", "eV": {"r²SCAN+rVV10": 2.78, "optB88-vdW": 2.88, "rev-vdW-DF2": 2.84, "RPBE": 3.65}, "agreement": "The slab's 3 methods with dispersion span 0.10 eV, or 4% of r²SCAN+rVV10's value."}, {"quantity": "energy of the highest saddle, from the reactants apart", "eV": {"r²SCAN+rVV10": 2.1, "optB88-vdW": 2.11, "rev-vdW-DF2": 2.26, "RPBE": 4.05}, "agreement": "The slab's 3 methods with dispersion agree on the sign, and span 0.16 eV, or 8% of r²SCAN+rVV10's value. RPBE, without dispersion, has the same sign as r²SCAN+rVV10."}, {"quantity": "reaction energy with all the products on the surface, from the reactants apart", "eV": {"r²SCAN+rVV10": -0.79, "optB88-vdW": -0.81, "rev-vdW-DF2": -0.59, "RPBE": 0.9}, "agreement": "The slab's 3 methods with dispersion agree on the sign, and span 0.22 eV, or 28% of r²SCAN+rVV10's value. RPBE, without dispersion, has the opposite sign to r²SCAN+rVV10."}, {"quantity": "reaction energy with the by-product in the gas, from the reactants apart", "eV": {"r²SCAN+rVV10": -0.33, "optB88-vdW": -0.29, "rev-vdW-DF2": -0.2, "RPBE": 0.6}, "agreement": "The slab's 3 methods with dispersion agree on the sign, and span 0.13 eV, or 39% of r²SCAN+rVV10's value. RPBE, without dispersion, has the opposite sign to r²SCAN+rVV10."}, {"quantity": "desorption energy of the by-product, which includes the surface's relaxation afterwards, with no barrier searched for", "eV": {"r²SCAN+rVV10": 0.46, "optB88-vdW": 0.52, "rev-vdW-DF2": 0.4, "RPBE": -0.3}, "agreement": "The slab's 3 methods with dispersion agree on the sign, and span 0.12 eV, or 26% of r²SCAN+rVV10's value. RPBE, without dispersion, has the opposite sign to r²SCAN+rVV10."}], "notes": ["Where two minima follow each other on the path, the saddle between them wasn't located. They can differ in conformation or in bonding.", "In optB88-vdW the atoms' moments differ much from r²SCAN+rVV10's in the surface before the step, the path's start, the saddle, intermediate 1, the path's end and the surface after the step.", "In rev-vdW-DF2 the atoms' moments differ much from r²SCAN+rVV10's in the surface before the step, the path's start, the saddle, intermediate 1, the path's end and the surface after the step.", "In RPBE the atoms' moments differ much from r²SCAN+rVV10's in the surface before the step, the path's start, the saddle, intermediate 1, the path's end and the surface after the step."], "states": [{"state": "the path's start", "is": "a minimum", "energy_eV": -0.66, "lengths_Å": {"H92–N123": 2.74, "Si109–N91": 4.24, "N91–H92": 1.01, "Si109–N123": 1.75}, "bonded_neighbours_Å": {"N91": "H92 1.01, Ta76 2.09, Ta77 2.09, Ta79 2.09", "H92": "N91 1.01", "Si109": "N123 1.75, C118 1.87, C114 1.87, C110 1.88", "N123": "C122 1.45, C124 1.45, Si109 1.75"}, "bader_charges_e": {"N91": -1.44, "H92": 0.37, "Si109": 3.01, "N123": -1.49, "sum over the atoms from the gas": -0.01}, "moments_muB": {"cell": 0.24, "N91": 0.02, "H92": 0.0, "Si109": 0.0, "N123": 0.0}, "work_function_eV": 2.83, "dipole_e_Å": 1.18}, {"state": "the saddle", "is": "a saddle", "energy_eV": 2.1, "lengths_Å": {"H92–N123": 1.02, "Si109–N91": 1.94, "N91–H92": 2.73, "Si109–N123": 2.44}, "angles_deg": {"N91–H92–N123": 101, "Si109–N123–H92": 99, "H92–N91–Si109": 71, "N123–Si109–N91": 89}, "imaginary_wavenumber_per_cm": 159, "bonded_neighbours_Å": {"N91": "Si109 1.94, Ta76 2.17, Ta79 2.18, Ta77 2.20", "H92": "N123 1.02", "Si109": "C114 1.92, C118 1.92, C110 2.00, N91 1.94", "N123": "H92 1.02, C122 1.47, C124 1.47"}, "bader_charges_e": {"N91": -1.74, "H92": 0.43, "Si109": 2.83, "N123": -1.1}, "moments_muB": {"cell": -0.37, "N91": 0.01, "H92": 0.0, "Si109": 0.0, "N123": 0.0}, "work_function_eV": 3.46, "dipole_e_Å": 0.87}, {"state": "intermediate 1", "is": "a minimum", "energy_eV": -0.7, "lengths_Å": {"H92–N123": 1.01, "Si109–N91": 1.73, "N91–H92": 5.35, "Si109–N123": 5.34}, "bonded_neighbours_Å": {"N91": "Si109 1.73, Ta76 2.14, Ta77 2.14, Ta79 2.14", "H92": "N123 1.01", "Si109": "N91 1.73, C114 1.89, C110 1.89, C118 1.89", "N123": "H92 1.01, C122 1.45, C124 1.45"}, "bader_charges_e": {"N91": -1.89, "H92": 0.34, "Si109": 3.0, "N123": -1.04}, "moments_muB": {"cell": 0.37, "N91": 0.01, "H92": 0.0, "Si109": 0.0, "N123": 0.0}, "work_function_eV": 3.64, "dipole_e_Å": 0.78}, {"state": "the path's end", "is": "a minimum", "energy_eV": -0.79, "lengths_Å": {"H92–N123": 1.02, "Si109–N91": 1.74, "N91–H92": 4.87, "Si109–N123": 4.63}, "bonded_neighbours_Å": {"N91": "Si109 1.74, Ta77 2.14, Ta79 2.14, Ta76 2.14", "H92": "N123 1.02", "Si109": "N91 1.74, C118 1.89, C110 1.89, C114 1.89", "N123": "H92 1.02, C122 1.45, C124 1.45"}, "bader_charges_e": {"N91": -1.89, "H92": 0.37, "Si109": 3.0, "N123": -1.05}, "moments_muB": {"cell": 0.32, "N91": 0.01, "H92": 0.0, "Si109": 0.0, "N123": 0.0}, "work_function_eV": 3.41, "dipole_e_Å": 0.9}, {"state": "the surface after the step", "is": "a minimum", "lengths_Å": {"Si109–N91": 1.73}, "bonded_neighbours_Å": {"N91": "Si109 1.73, Ta76 2.14, Ta79 2.14, Ta77 2.14", "Si109": "N91 1.73, C110 1.89, C114 1.89, C118 1.89"}, "bader_charges_e": {"N91": -1.89, "Si109": 3.0}, "moments_muB": {"cell": 0.39, "N91": 0.01, "Si109": 0.0}, "work_function_eV": 3.33, "cell's_moment_by_method_muB": {"r²SCAN+rVV10": 0.4, "rev-vdW-DF2": 0.0, "optB88-vdW": 0.0, "RPBE": 0.0}, "dipole_e_Å": 0.93}, {"state": "the leaving gas", "is": "a molecule of C₂H₇N", "lengths_Å": {"H92–N123": 1.01}, "bonded_neighbours_Å": {"H92": "N123 1.01", "N123": "H92 1.01, C122 1.45, C124 1.45"}, "bader_charges_e": {"H92": 0.34, "N123": -1.03}, "homo_lumo_gap_eV": {"r²SCAN+rVV10": 5.15}}], "vibrations_at_its_top": {"method": "r²SCAN+rVV10, harmonic, with imaginary wavenumbers written as negative", "moving_atoms": "C5H18N4Si", "zero_point_energy_less_the_reactants_eV": 0.17, "wavenumbers_per_cm": [3638, 3636, 3362, 3187, 3186, 3122, 3120, 3098, 3068, 3053, 3052, 3049, 3046, 3003, 2992, 2989, 2962, 2959, 1538, 1524, 1521, 1507, 1501, 1500, 1476, 1471, 1471, 1448, 1447, 1436, 1417, 1261, 1258, 1238, 1233, 1196, 1146, 1082, 1040, 991, 885, 867, 859, 836, 813, 761, 752, 742, 731, 662, 647, 630, 612, 602, 593, 574, 539, 512, 509, 490, 465, 450, 447, 443, 432, 416, 404, 393, 376, 330, 304, 264, 258, 243, 207, 196, 168, 162, 143, 92, 81, 80, 45, -174]}, "positions_Å": {"the saddle": "Ta76 0.02 2.96 14.70; Ta77 0.02 5.83 14.70; Ta79 2.50 4.40 14.70; N91 0.85 4.38 16.12; H92 2.10 2.24 17.27; Si109 0.74 4.55 18.05; C110 0.92 4.21 20.01; H111 1.95 4.19 20.38; H112 0.44 5.06 20.50; H113 0.41 3.32 20.37; C114 1.73 6.16 18.39; H115 1.09 6.78 19.04; H116 2.09 6.77 17.58; H117 2.58 5.88 19.02; C118 -1.15 4.51 18.38; H119 -1.86 4.51 17.57; H120 -1.37 5.37 19.04; H121 -1.34 3.63 19.00; C122 1.23 1.37 18.90; N123 1.97 2.46 18.26; C124 3.29 2.59 18.89; H125 0.17 1.42 18.63; H126 1.29 1.46 19.98; H127 1.62 0.38 18.61; H128 3.76 3.54 18.62; H129 3.96 1.76 18.60; H130 3.19 2.58 19.97", "the surface after the step": "Ta76 0.01 2.94 14.66; Ta77 0.00 5.85 14.66; Ta79 2.53 4.39 14.67; N91 0.85 4.39 15.99; Si109 0.84 4.40 17.73; C110 2.17 3.35 18.59; H111 3.17 3.78 18.50; H112 1.92 3.35 19.65; H113 2.21 2.31 18.27; C114 1.09 6.06 18.59; H115 0.22 6.71 18.51; H116 1.97 6.62 18.26; H117 1.22 5.85 19.65; C118 -0.72 3.78 18.59; H119 -1.65 4.25 18.26; H120 -0.60 4.00 19.65; H121 -0.85 2.69 18.51"}, "notes_on_the_results": {"doubts": ["The single point of the path's start has a force of 0.12 eV/Å, where the run that made its structure had 0.02. That run had no spin, and the single point has moments.", "The single point of the saddle has a force of 0.38 eV/Å, where the run that made its structure had 0.03. That run had no spin, and the single point has moments.", "The single point of intermediate 1 has a force of 0.12 eV/Å, where the run that made its structure had 0.01. That run had no spin, and the single point has moments.", "The single point of the path's end has a force of 0.17 eV/Å, where the run that made its structure had 0.02. That run had no spin, and the single point has moments.", "The single point of the surface after the step has a force of 0.12 eV/Å, where the run that made its structure had 0.02. That run had no spin, and the single point has moments."]}}], "rates": {"about": "Rates are by transition-state theory, from each named method's energies on r²SCAN+rVV10's structures, with a value for each temperature. The spread is the range of the methods' logarithms. rev-vdW-DF2 and optB88-vdW are close kin, so their agreement shows little. Gases are ideal, with their translation, rigid rotation, symmetry number and spin. Calculated vibrations are r²SCAN+rVV10's harmonic ones, of the whole molecule and of the surface's light atoms that it engages. A small imaginary one counts as real, and any under 50 cm⁻¹ is raised to that. Every site is taken to cover 0.2 nm², to match the calculated one, to ignore its neighbours and to trap each molecule that strikes it while it's empty. Desorption follows from that by detailed balance. “At once” marks a constant over kT/h, about 10¹³ s⁻¹, where this theory fails and no spread is given. A reaction's rate is how fast an unreacted site is converted for good, if that were its only reaction. A product can fall back until its by-product leaves, or until a further step uses it up, which is assumed to take a second. Only the time that a site spends unreacted is counted, so a rate can exceed that step's. The rate includes the wait for a molecule, so it can't exceed the collisions, and methods that all reach that limit may still differ on the barrier. Tunnelling, other conformers and a weakly bound molecule's free gliding are left out, so the spread isn't the whole error. These are single steps on an ideal face, and not rates of growth.", "celsius": [150, 250, 350, 450], "gas_pressure_Pa": 10, "log10_collisions_with_a_site_per_second": [4.4, 4.3, 4.3, 4.3], "the_whole_molecule": {"vibrations": "calculated", "entropy_of_adsorption_J_per_mol_K_at_250_C_and_1_bar": -178, "desorption": {"log10_prefactor_per_second_at_250_C": 17.4, "arrhenius_activation_energy_eV_at_250_C": {"r²SCAN+rVV10": 0.57, "rev-vdW-DF2": 0.47, "optB88-vdW": 0.67}, "log10_rate_constant_per_second": {"r²SCAN+rVV10": [10.6, 12.0, 12.8, "at once"], "rev-vdW-DF2": [11.8, 12.9, "at once", "at once"], "optB88-vdW": [9.5, 11.0, 12.0, 12.7], "spread": [2.3, 1.9, null, null]}}, "log10_share_of_sites_taken_if_it_did_not_react": {"r²SCAN+rVV10": [-6.3, -7.6, -8.5, -9.2], "rev-vdW-DF2": [-7.4, -8.6, -9.3, -9.8], "optB88-vdW": [-5.1, -6.7, -7.7, -8.5], "spread": [2.3, 1.9, 1.6, 1.3]}}, "reactions": [{"equation": "N–H* + SiMe₃(NMe₂) → N–SiMe₃* + HNMe₂", "vibrations": "calculated", "over_its_transition_state_from_the_bound_molecule": {"log10_prefactor_per_second_at_250_C": 9.6, "arrhenius_activation_energy_eV_at_250_C": {"r²SCAN+rVV10": 2.86, "rev-vdW-DF2": 2.92, "optB88-vdW": 2.96}, "log10_rate_constant_per_second": {"r²SCAN+rVV10": [-24.4, -17.9, -13.5, -10.3], "rev-vdW-DF2": [-25.2, -18.5, -14.0, -10.8], "optB88-vdW": [-25.7, -18.9, -14.4, -11.1], "spread": [1.3, 1.0, 0.9, 0.8]}}, "log10_reverse_rate_constant_per_second": {"r²SCAN+rVV10": [-24.2, -17.6, -13.0, -9.7], "rev-vdW-DF2": [-23.8, -17.2, -12.7, -9.5], "optB88-vdW": [-24.6, -17.9, -13.3, -10.0], "spread": [0.8, 0.7, 0.6, 0.5]}, "desorption_of_its_by_product": {"log10_prefactor_per_second_at_250_C": 15.9, "arrhenius_activation_energy_eV_at_250_C": {"r²SCAN+rVV10": 0.35, "optB88-vdW": 0.42}, "log10_rate_constant_per_second": {"r²SCAN+rVV10": [11.7, 12.5, 13.0, "at once"], "rev-vdW-DF2": [12.4, "at once", "at once", "at once"], "optB88-vdW": [10.9, 11.9, 12.5, 12.9], "spread": [1.5, null, null, null]}}, "log10_chance_that_a_colliding_molecule_reacts_before_it_leaves": {"r²SCAN+rVV10": [-35.1, -29.9, -26.3, -23.7], "rev-vdW-DF2": [-37.0, -31.4, -27.6, -24.9], "optB88-vdW": [-35.2, -29.9, -26.4, -23.8], "spread": [1.9, 1.5, 1.3, 1.2]}, "log10_rate_per_site_per_second": {"r²SCAN+rVV10": [-30.7, -25.6, -22.0, -19.5], "rev-vdW-DF2": [-32.6, -27.1, -23.3, -20.6], "optB88-vdW": [-30.8, -25.6, -22.1, -19.5], "spread": [1.9, 1.5, 1.3, 1.1]}}]}, "notes_on_the_results": {"doubts": ["θ-TaN has the structure of WC, and isn't the usual hexagonal phase, ε. Barrier films are mostly cubic or amorphous. The full, ordered layer is an idealised ending.", "The single point of the bound molecule has a force of 0.10 eV/Å, where the run that made its structure had 0.01. That run had no spin, and the single point has moments."]}, "run_times": ["placing of the adsorbate's starts, by geometry alone: 4 s on 4 vCPUs (AMD EPYC).", "relaxations with a learned potential, and not DFT, 2 runs (130 atoms): 1 to 28 s each on one shared H100.", "anneals by molecular dynamics, and relaxations with a learned potential, and not DFT, 2 runs (120 to 130 atoms): 18 to 35 s each on one shared H100.", "search for poses with the learned potential PET-MAD-S 1.6.0 and D3 (130 atoms): 990 s on 16 vCPUs (Intel Xeon).", "r²SCAN+rVV10 relaxation, with the learned potential PET-MAD choosing the steps, 10 runs (108 to 130 atoms): 193 to 1,048 s each on 16 vCPUs (AMD EPYC, Intel Xeon).", "r²SCAN+rVV10 single point, with a search for lower electronic states, 9 runs (108 to 130 atoms): 3,872 to 13,248 s each on 32 vCPUs (AMD EPYC, Intel Xeon).", "r²SCAN+rVV10 relaxation of a molecule in the DFT code, with the learned potential PET-MAD choosing the steps, 2 runs (10 to 22 atoms): 30 to 38 s each on 8 vCPUs (AMD EPYC, Intel Xeon).", "r²SCAN+rVV10 single point of a molecule in the DFT code, with a search for lower electronic states, 2 runs (10 to 22 atoms): 20 to 36 s each on 8 vCPUs (AMD EPYC).", "search for the step's paths with the learned potential PET-MAD and D3(BJ) (130 atoms): 5,182 s on 16 vCPUs (AMD EPYC).", "r²SCAN+rVV10 search for saddles and their ends in the DFT code, with the learned potential PET-MAD choosing the steps (130 atoms): 53,862 s on 32 vCPUs (Intel Xeon).", "rev-vdW-DF2 single point of a molecule in the DFT code, with a search for lower electronic states, 2 runs (10 to 22 atoms): 15 to 27 s each on 8 vCPUs (AMD EPYC).", "optB88-vdW single point of a molecule in the DFT code, with a search for lower electronic states, 2 runs (10 to 22 atoms): 16 to 24 s each on 8 vCPUs (AMD EPYC).", "RPBE single point of a molecule in the DFT code, with a search for lower electronic states, 2 runs (10 to 22 atoms): 9 to 15 s each on 8 vCPUs (AMD EPYC).", "rev-vdW-DF2 single point, with a search for lower electronic states, 7 runs (108 to 130 atoms): 296 to 506 s each on 32 vCPUs (AMD EPYC, Intel Xeon).", "optB88-vdW single point, with a search for lower electronic states, 7 runs (108 to 130 atoms): 344 to 736 s each on 32 vCPUs (AMD EPYC, Intel Xeon).", "RPBE single point, with a search for lower electronic states, 7 runs (108 to 130 atoms): 327 to 554 s each on 32 vCPUs (AMD EPYC, Intel Xeon).", "r²SCAN+rVV10 force constants by finite differences in the DFT code, 9 runs (108 to 130 atoms): 836 to 10,618 s each on 16 vCPUs (AMD EPYC, Intel Xeon).", "r²SCAN+rVV10 force constants by finite differences in the DFT code, 2 runs (10 to 22 atoms): 213 to 1,002 s each on 8 vCPUs (AMD EPYC)."]}